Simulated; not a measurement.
{"material": "amorphous SiO₂/largely crystalline HfO₂ with an oxide layer of 75% Ti and 25% Tb", "family": "dipole layers between amorphous silica and largely crystalline hafnia", "design": {"dopant": "Tb", "codopant": "Ti", "share": 75}, "added_cations_1e14_per_cm2": {"Tb": 1.81, "Ti": 5.44}, "method": "Learned potentials made this structure. NEP89 quenched the two films, and PET-MAD relaxed them, and then, with every mass set to 25 u, melted the middle of the stack at 5000 K, held it at 3200 K for 4.5 ps, cooled it to 1400 K in 9 ps and then to 100 K, and relaxed it. r²SCAN in our DFT code at 500 eV (PAW, Γ point, dipole correction) then relaxed it for up to 12 steps, towards 0.12 eV/Å. Atoms tagged 0 stayed where the potentials put them, and those tagged 2 moved as one body. The undoped stacks' and crystalline oxides' values were calculated beforehand in our DFT code, with the same PAW files. A threshold shift is the vacuum step of a blank, which is the same stack with a layer of HfO₂, less this stack's. The learned potential is poor for open 4f shells, so it melted Y in place of Tb, and only the DFT relaxation tells the two apart. There Tb is trivalent, with its 4f electrons held in the core, so their levels are left out of the gap.", "check_against_measurements": "This method missed its check: for six elements, differences between mean shifts were 0.32 V off, where 0.25 was allowed and predicting no change gives 0.44. That supports a large change's direction, and not its size. The other quantities are unchecked. No measured shift was compared for Tb. Measured with Ti alone, in other stacks: about +0.25 V for 1 nm of its oxide (Maeng et al., Applied Physics Letters 96, 082905, 2010).", "limits": "There is no silicon channel, gate metal or fixed charge, and the layer was put at the interface by hand. The potentials have no explicit long-range electrostatics. PET-MAD's energies favour large dipoles more than r²SCAN's do, so it probably exaggerates differences between layers. The slab's free faces can set its gap. The melt's height is fixed by an assumed volume for each oxide, which the added thickness mostly repeats.", "note": "This is one small glass. Its step scatters from glass to glass by 0.6 to 1.2 V, depending on the layer, so only the mean of many is a prediction. A state's shares are as our DFT code divides it among the atoms, and another division would give other shares.", "caution": "Some of these results are doubtful; see the notes after them.", "zero_of_the_shifts": "The blank only adds HfO₂ to HfO₂, which should shift nothing, yet its vacuum step lies 0.26 ± 0.05 V from that of the stack with no layer, for an unknown cause. So the zero of these shifts is unsure by about that much, and those from the blank were mostly more negative than the measured ones. This layer's mean shift is negative from the blank and positive from the stack with no layer, so the calculation doesn't show which way it moves a threshold.", "threshold_shift_of_all_cells_V": {"mean": -0.127, "standard_error": 0.06, "cells": 128, "mean_from_the_stack_with_no_layer": 0.138}, "r2SCAN": {"vacuum_step_hafnia_less_silica_eV": -0.708, "slab_gap_eV": 3.395, "highest_filled_state_shares": {"O": 0.96, "Si": 0.0, "Hf": 0.04, "Ti": 0.0, "Tb": 0.0}, "lowest_empty_state_shares": {"O": 0.2, "Si": 0.0, "Hf": 0.03, "Ti": 0.76, "Tb": 0.0}, "threshold_shift_V": -0.852, "largest_force_left_eV_per_angstrom": 0.111, "dopants": {"Tb": {"effective_coordination_number": 5.23, "oxygen_bond_angstrom": 2.299, "share_of_its_oxygens_on_Si": 0.45, "share_of_its_oxygens_on_Hf": 0.36}, "Ti": {"effective_coordination_number": 4.43, "oxygen_bond_angstrom": 1.882, "share_of_its_oxygens_on_Si": 0.18, "share_of_its_oxygens_on_Hf": 0.64}}, "Si_O_Si_bridges": 45, "oxygens_on_one_Si": 6, "O_O_bonds": 0}, "structure_from_the_learned_potentials": {"cell_angstrom": [10.5, 10.5, 29.0], "elements": "O O Si O O O O Si Si O O Si O O O Si O O Si Si Si O O Si O O O Si O O Si Si O O O O O Si Si O O O Si Si O O Si O O Si O O O O O O O O O Si O Si Si O O O O Si Si O O Si O Hf O Hf O Hf Hf O O Hf Hf O O O O Hf O O O O O O O Hf O Hf O Hf O Hf O O Hf O O Hf O O O Hf O Hf O O O O O Hf O O O Hf O O O O Hf Hf O Hf Hf Hf O O O Hf O O O O O Hf O Ti O Tb Ti O Ti O O O Tb Ti O Ti Ti O O O O O O O O", "tags": "01110100010100111001001000001100110001001010111011101010000110101111011111221112112122221122211211111212211122222222111112111212122112122221122211111111111111111111111", "positions_angstrom": [[2.293, 9.936, 7.287], [7.946, 0.643, 9.869], [3.559, 10.274, 13.409], [0.454, 6.631, 9.958], [10.026, 10.475, 7.492], [8.538, 9.36, 18.09], [7.614, 9.796, 6.183], [3.198, 8.731, 6.692], [0.568, 2.601, 8.76], [3.759, 2.514, 10.078], [9.346, 1.275, 5.395], [4.478, 1.708, 11.272], [1.461, 1.271, 8.768], [9.196, 4.045, 5.526], [5.422, 2.762, 12.161], [6.272, 6.128, 9.919], [4.592, 0.389, 14.516], [6.15, 9.936, 8.339], [1.002, 10.329, 8.186], [6.8, 3.694, 11.858], [3.392, 6.002, 7.568], [3.493, 7.612, 7.845], [7.248, 4.444, 13.181], [0.441, 7.893, 5.892], [5.853, 1.203, 6.377], [0.282, 7.858, 7.534], [1.754, 5.787, 7.635], [6.083, 5.442, 6.834], [6.368, 4.617, 10.57], [5.396, 0.486, 10.722], [0.398, 6.431, 8.344], [9.341, 2.633, 6.316], [5.138, 6.999, 10.771], [2.839, 4.628, 11.158], [2.081, 8.043, 5.62], [0.166, 2.857, 7.218], [4.703, 9.292, 6.211], [3.047, 3.928, 9.729], [6.062, 10.117, 6.722], [10.09, 9.16, 5.311], [4.275, 9.044, 12.565], [6.029, 2.026, 8.838], [1.811, 4.69, 12.431], [9.2, 10.286, 6.087], [0.648, 9.543, 9.56], [1.528, 3.766, 9.246], [10.315, 9.664, 10.94], [9.614, 5.577, 7.748], [10.034, 0.7, 11.4], [5.196, 7.69, 12.302], [9.745, 2.607, 9.664], [6.267, 6.156, 8.277], [8.522, 10.026, 15.017], [4.55, 5.86, 6.367], [0.678, 8.638, 11.858], [10.116, 6.56, 5.38], [7.469, 5.895, 6.061], [5.995, 3.833, 6.838], [8.076, 2.392, 7.295], [6.4, 0.577, 9.459], [3.453, 1.086, 12.362], [9.087, 5.544, 6.172], [8.929, 1.657, 10.662], [3.85, 4.76, 8.538], [1.492, 6.301, 12.454], [2.848, 4.347, 13.655], [6.84, 7.956, 12.463], [0.398, 7.061, 11.571], [6.465, 2.39, 7.32], [7.999, 2.611, 11.57], [7.676, 6.851, 10.2], [8.133, 7.653, 11.511], [6.791, 4.5, 20.016], [8.46, 0.472, 19.453], [4.967, 0.386, 21.68], [8.459, 1.648, 23.259], [9.399, 6.767, 17.531], [1.478, 5.555, 19.534], [3.39, 3.199, 17.968], [6.705, 2.799, 23.688], [4.793, 9.757, 18.174], [6.521, 8.527, 17.972], [10.205, 4.234, 22.156], [3.049, 1.717, 19.316], [4.966, 5.636, 21.674], [10.212, 0.358, 23.633], [1.455, 0.391, 21.675], [4.961, 6.896, 23.256], [7.198, 7.79, 16.246], [0.748, 1.218, 16.49], [10.214, 8.049, 23.686], [8.462, 8.364, 21.872], [4.964, 8.363, 21.867], [3.193, 6.955, 19.834], [2.103, 10.111, 14.123], [4.96, 1.648, 23.259], [6.842, 1.774, 19.886], [5.009, 5.896, 19.495], [0.159, 8.725, 16.268], [6.778, 3.162, 18.443], [9.569, 6.788, 14.855], [1.456, 1.649, 23.257], [2.042, 6.589, 15.389], [1.456, 3.115, 21.866], [1.458, 6.899, 23.252], [3.231, 9.746, 20.079], [1.507, 3.951, 18.009], [10.104, 2.876, 17.17], [6.715, 0.358, 23.63], [4.958, 3.11, 21.864], [3.208, 5.606, 23.618], [10.212, 9.486, 22.159], [8.454, 5.642, 21.675], [3.207, 4.229, 22.153], [8.456, 3.114, 21.868], [1.45, 5.639, 21.672], [1.422, 9.671, 18.269], [3.245, 4.454, 19.948], [8.523, 4.144, 18.022], [10.315, 8.36, 18.479], [1.487, 7.002, 17.947], [3.209, 8.046, 23.684], [9.046, 2.546, 15.403], [4.999, 0.604, 19.64], [10.257, 4.496, 20.056], [6.709, 5.606, 23.632], [10.234, 6.996, 19.922], [6.709, 8.048, 23.689], [3.157, 8.414, 18.436], [6.714, 9.481, 22.161], [8.467, 0.391, 21.677], [1.364, 0.64, 19.627], [8.653, 5.705, 19.433], [6.707, 4.233, 22.158], [10.25, 1.694, 19.089], [10.206, 2.8, 23.686], [3.209, 0.357, 23.626], [8.46, 6.896, 23.26], [3.208, 2.798, 23.684], [4.808, 7.278, 17.927], [10.148, 9.796, 20.077], [1.461, 8.366, 21.862], [10.205, 5.607, 23.628], [3.212, 9.482, 22.159], [6.431, 10.313, 16.568], [8.781, 8.338, 15.682], [6.332, 2.117, 15.455], [9.299, 4.436, 14.056], [0.373, 6.384, 16.181], [8.179, 1.609, 17.63], [1.436, 10.149, 15.912], [3.505, 2.12, 16.238], [0.021, 4.606, 15.982], [6.937, 6.935, 19.263], [4.545, 2.878, 14.464], [4.712, 0.469, 16.444], [0.408, 3.96, 12.643], [7.771, 1.103, 15.805], [3.509, 5.847, 14.622], [9.369, 6.74, 12.122], [3.156, 9.742, 16.476], [4.656, 6.67, 13.421], [8.834, 8.99, 10.962], [5.193, 1.802, 17.984], [4.412, 4.762, 15.623], [6.675, 9.751, 19.912], [5.087, 4.365, 18.145]]}, "structure_after_r2SCAN": {"cell_angstrom": [10.5, 10.5, 29.0], "elements": "O O Si O O O O Si Si O O Si O O O Si O O Si Si Si O O Si O O O Si O O Si Si O O O O O Si Si O O O Si Si O O Si O O Si O O O O O O O O O Si O Si Si O O O O Si Si O O Si O Hf O Hf O Hf Hf O O Hf Hf O O O O Hf O O O O O O O Hf O Hf O Hf O Hf O O Hf O O Hf O O O Hf O Hf O O O O O Hf O O O Hf O O O O Hf Hf O Hf Hf Hf O O O Hf O O O O O Hf O Ti O Tb Ti O Ti O O O Tb Ti O Ti Ti O O O O O O O O", "tags": "01110100010100111001001000001100110001001010111011101010000110101111011111221112112122221122211211111212211122222222111112111212122112122221122211111111111111111111111", "positions_angstrom": [[2.293, 9.936, 7.287], [8.005, 0.612, 9.826], [3.937, 10.185, 13.339], [0.538, 6.622, 9.947], [10.026, 10.475, 7.492], [9.26, 9.315, 17.887], [7.614, 9.796, 6.183], [3.198, 8.731, 6.692], [0.568, 2.601, 8.76], [3.762, 2.466, 10.068], [9.346, 1.275, 5.395], [4.583, 1.712, 11.228], [1.461, 1.271, 8.768], [9.196, 4.045, 5.526], [5.553, 2.785, 12.046], [6.423, 6.068, 9.897], [5.098, 0.274, 14.32], [6.15, 9.936, 8.339], [1.002, 10.329, 8.186], [6.967, 3.673, 11.814], [3.392, 6.002, 7.568], [3.493, 7.612, 7.845], [7.417, 4.445, 13.121], [0.441, 7.893, 5.892], [5.853, 1.203, 6.377], [0.282, 7.858, 7.534], [1.754, 5.787, 7.635], [6.083, 5.442, 6.834], [6.602, 4.546, 10.476], [5.478, 0.467, 10.708], [0.398, 6.431, 8.344], [9.341, 2.633, 6.316], [5.304, 6.878, 10.797], [3.015, 4.661, 11.11], [2.081, 8.043, 5.62], [0.166, 2.857, 7.218], [4.703, 9.292, 6.211], [3.08, 3.902, 9.713], [6.062, 10.117, 6.722], [10.09, 9.16, 5.311], [4.51, 8.918, 12.476], [6.029, 2.026, 8.838], [2.057, 4.706, 12.424], [9.2, 10.286, 6.087], [0.731, 9.507, 9.544], [1.544, 3.747, 9.278], [10.426, 9.625, 10.933], [9.614, 5.577, 7.748], [10.122, 0.66, 11.368], [5.427, 7.571, 12.303], [9.748, 2.6, 9.656], [6.267, 6.156, 8.277], [9.142, 10.072, 14.754], [4.55, 5.86, 6.367], [0.8, 8.62, 11.857], [10.116, 6.56, 5.38], [7.469, 5.895, 6.061], [5.995, 3.833, 6.838], [8.076, 2.392, 7.295], [6.454, 0.575, 9.439], [3.673, 1.056, 12.394], [9.087, 5.544, 6.172], [8.997, 1.596, 10.65], [3.85, 4.76, 8.538], [1.678, 6.303, 12.424], [3.142, 4.321, 13.592], [7.046, 7.884, 12.432], [0.555, 7.036, 11.562], [6.465, 2.39, 7.32], [8.108, 2.521, 11.609], [7.83, 6.806, 10.137], [8.301, 7.58, 11.458], [7.541, 4.478, 19.837], [9.186, 0.444, 19.253], [5.728, 0.361, 21.473], [9.22, 1.622, 23.052], [10.106, 6.638, 17.455], [2.219, 5.522, 19.331], [4.133, 3.254, 17.683], [7.466, 2.774, 23.481], [5.495, 9.74, 18.006], [7.232, 8.509, 17.834], [10.966, 4.208, 21.95], [3.778, 1.696, 19.089], [5.728, 5.61, 21.468], [10.973, 0.332, 23.426], [2.217, 0.366, 21.469], [5.722, 6.87, 23.05], [7.903, 7.784, 16.091], [1.325, 1.164, 16.322], [10.976, 8.023, 23.479], [9.224, 8.338, 21.666], [5.725, 8.337, 21.661], [3.943, 6.91, 19.654], [2.528, 9.992, 14.099], [5.721, 1.622, 23.052], [7.564, 1.74, 19.72], [5.765, 5.867, 19.305], [0.758, 8.67, 16.142], [7.499, 3.122, 18.282], [10.105, 6.774, 14.733], [2.218, 1.623, 23.051], [2.559, 6.62, 15.25], [2.217, 3.09, 21.66], [2.22, 6.873, 23.046], [3.934, 9.723, 19.877], [2.215, 3.923, 17.786], [10.752, 2.826, 16.984], [7.477, 0.332, 23.424], [5.72, 3.084, 21.658], [3.97, 5.581, 23.412], [10.973, 9.46, 21.953], [9.216, 5.616, 21.469], [3.969, 4.203, 21.947], [9.218, 3.089, 21.662], [2.212, 5.614, 21.466], [2.127, 9.679, 18.039], [4.001, 4.414, 19.699], [9.238, 4.087, 17.854], [11.033, 8.323, 18.344], [2.193, 7.006, 17.8], [3.97, 8.02, 23.478], [9.567, 2.571, 15.249], [5.695, 0.626, 19.435], [11.011, 4.459, 19.849], [7.471, 5.581, 23.425], [10.962, 6.977, 19.786], [7.47, 8.022, 23.483], [3.87, 8.369, 18.26], [7.476, 9.456, 21.955], [9.228, 0.365, 21.471], [2.108, 0.651, 19.425], [9.386, 5.652, 19.275], [7.469, 4.207, 21.952], [10.952, 1.67, 18.895], [10.968, 2.774, 23.479], [3.97, 0.331, 23.42], [9.222, 6.87, 23.054], [3.969, 2.772, 23.477], [5.536, 7.26, 17.749], [10.893, 9.778, 19.873], [2.223, 8.34, 21.656], [10.967, 5.582, 23.422], [3.974, 9.456, 21.952], [7.096, 10.283, 16.361], [9.414, 8.442, 15.483], [6.866, 2.054, 15.155], [9.581, 4.471, 13.99], [0.862, 6.322, 16.04], [8.843, 1.554, 17.429], [2.057, 10.069, 15.903], [4.061, 1.828, 16.159], [0.593, 4.563, 15.778], [7.669, 6.914, 19.09], [4.925, 2.689, 14.346], [5.321, 0.32, 16.272], [0.665, 3.95, 12.594], [8.33, 1.105, 15.585], [3.894, 5.676, 14.656], [9.527, 6.678, 12.096], [3.855, 9.529, 16.296], [5.011, 6.551, 13.477], [8.961, 8.938, 10.923], [5.921, 1.81, 17.769], [4.554, 4.418, 15.764], [7.411, 9.729, 19.693], [5.881, 4.375, 17.941]]}, "notes_on_the_results": {"known_limit": "Where our DFT code holds a lanthanide's 4f shell in the core, it uses pslibrary's PAW files with an added f projector. That projector was set by agreement with VASP, so a repeat in VASP isn't wholly independent. "}, "run_times": ["melt and quench of 2 cells with the learned potential PET-MAD, 64 runs (167 atoms): 2,082 to 5,155 s each on 4 vCPUs (AMD EPYC, Intel Xeon).", "r²SCAN relaxation in our DFT code, 128 runs (167 atoms): 120 to 1,335 s each on 16 vCPUs (AMD EPYC, Intel Xeon).", "HSE06 single point in our DFT code, 4 runs (167 atoms): 457 to 1,070 s each on 16 vCPUs (AMD EPYC, Intel Xeon)."]}